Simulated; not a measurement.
{"property": "formation energy and charge levels of a defect in a 2D semiconductor or insulator", "host": "monolayer PdSe₂ (pentagonal)", "formula": "PdSe2", "defect": "In on a site of Se", "symbol": "In_Se", "series": ["Atoms on a site of Se, in monolayer PdSe₂, with what is put in changing", "Monolayers with In on the site of an anion, with the host changing"], "method": "Plane-wave PAW DFT in our DFT code, on a free-standing monolayer that repeats only in its plane, with no symmetry and no vibrations. r²SCAN+rVV10 made 75 rough relaxations in a cell of 48 sites at one k-point, from different sites, remade bonds, random moves and net spins, and from the lowest neutral shapes among 120 relaxations in a learned potential. The search had no starts from the learned potential PET-MAD. In 3,051 other cases its starts gave a neutral form over 0.1 eV (4% of a typical gap) below the other first starts' in 1.0%, and such a form of another defect in 2.4%. That test covered only neutral states. r²SCAN+rVV10 relaxed the lowest few at each charge in the main cell of 72 sites at Γ, and HSE06, which has no dispersion here, relaxed the lowest few of those, and each charge's shape at the next. r²SCAN+rVV10 also tried HSE06's lowest. rev-vdW-DF2 relaxed only r²SCAN+rVV10's lowest, or failing that HSE06's. Each of these three functionals has its own lattice, which is held. Forces were brought under 0.025 eV/Å. The charges from −2 to +2 were tried. The screened hybrid is a single point on HSE06's structure. It is r²SCAN with a share of exact exchange that follows the sheet's calculated screening, from 7% at short range to 100% at long range. Spin–orbit coupling is only in the values that name it, which are single points with any moment along the normal. Each listed charge's lowest state in the main cell was tested by our DFT code's search for lower electronic states. A charged cell is corrected to a lone defect by our own form of the dielectric-slab correction (after Komsa and others, Phys. Rev. X 4, 031044), with r²SCAN+rVV10's static polarisabilities and the far atoms' potentials.", "lab_check_and_known_error": "This kind missed its lab check for levels, sites and ionisation energies, and passed it for the type of doping. The levels were measured by tunnelling in Mo and W dichalcogenides on substrates, while these sheets are free, and are themselves uncertain by 0.1 to 0.35 eV. With spin–orbit shifts added, HSE06's one-electron levels missed 21 measured depths by 0.30 eV on average (14% of the gap, against a mark of 10%), mostly by being shallower, and ordered 87% of clearly different pairs rightly. Its charge transition levels missed 12 by 0.29 eV (15%), the screened hybrid's by 0.27 (14%), and both ordered only 55% rightly. HSE06 had the measured type of doping in 24 of 26 cases, and the site, shape or spin in 10 of 14, some of them measured on thicker crystals, and two hosts' ionisation energies missed by 3% on average. Before doubtful measurements were set aside those were 25 of 29, 10 of 15 and, for three hosts, 6%. No formation energy was checked against a measurement. In r²SCAN+rVV10, and mostly in Mo and W dichalcogenides, a cell about twice as large moved formation energies and levels by 0.02 eV on average (under 1% of the mean energy or gap), though a shallow carrier's can move by 0.2. In that functional VASP repeated 49 formation energies to 0.02 eV on average (0.7% of their mean size), and 99 levels to under 0.01 eV (0.3% of the gap). In 59 cases from across this kind, a search with three times the starts found an HSE06 state that was over 0.1 eV lower (4% of a typical gap) at 10 of 195 charges, by up to 0.85 eV, though at none in a Mo or W dichalcogenide.", "definitions": "A defect counts as named while its guests stay near their sites and no other atom leaves its own by most of a bond. Other defects of the same atoms, such as swaps, weren't searched in full. Charge transition levels are thermodynamic, between the lowest shapes and spins found at each charge, and include the weakly screened energy of charging a sheet in vacuum. Of the band gaps, only the screened hybrid's and G₀W₀'s have that energy too, so a level just beyond another method's edge (a negative depth) can be inside a free sheet's gap. The screened hybrid's depths can be a few tenths of an eV too large, as its gap is mostly wider than G₀W₀'s and lacks spin–orbit coupling. A substrate or a dielectric would narrow the gap, and make donors and acceptors shallower. A carrier spreads over the cell if its mean weight on the outer half of the atoms is over 60% of that on all. A charge that is only such a carrier isn't counted, and a method that doesn't hold a charge has no value for its levels. A defect that is positive at mid-gap acts as a donor, and one that is negative as an acceptor, while a neutral one may still be a deep trap. There two charges are given where a level lies within 0.1 eV, and a neutral defect's spread carrier counts as given up. The screening length is 2π times the in-plane polarisability. One-electron levels are Kohn–Sham eigenvalues above that method's valence band, aligned by the far atoms with no charge correction. They're among the ten bands on either side of the last filled one, less those that spread over the cell. Without spin or spin–orbit coupling each holds two electrons. HSE06's solid reservoirs have r²SCAN+rVV10's cells, which are scaled to its own minimum unless they hold layers, chains or molecules. In a limit that is rich in one of the host's elements, the monolayer sets the other's, and no further compound is considered. A method in which the monolayer is unstable against its elements has no such limits. Heights count from the bent sheet, and nearest atoms are in Å from the defect's middle, with z along the normal. Moments are Hirshfeld's. A small v is a vacancy.", "notes": ["HSE06 suits metals poorly, so its formation energies that rest on metallic Pd are less sure, though the levels don't rest on that. In HSE06, r²SCAN+rVV10 and rev-vdW-DF2 that metal has a cohesion of about 3.0, 4.4 and 4.0 eV an atom.", "In_Se(-1) bends or strains the whole cell, so its energy depends on the cell's size.", "At the charge +2, r²SCAN+rVV10 didn't hold a further hole at the defect.", "At the charge -2, r²SCAN+rVV10 didn't hold a further electron at the defect."], "host_values": {"lattice_constants_Å": {"HSE06": [5.681, 5.846], "r²SCAN+rVV10": [5.642, 5.846], "rev-vdW-DF2": [5.678, 5.882]}, "bonds_in_HSE06_Å": {"Se–Se": [2.37], "Pd–Se": [2.43, 2.44]}, "band_gap_eV": {"HSE06": 2.21, "screened hybrid": 2.8, "r²SCAN+rVV10": 1.61, "rev-vdW-DF2": 1.39, "r²SCAN+rVV10 with spin–orbit coupling": 1.6, "G₀W₀ from r²SCAN, on HSE06's structure": 2.54}, "valence_band_from_the_vacuum_eV": {"HSE06": -5.97, "screened hybrid": -6.3, "r²SCAN+rVV10": -5.61, "rev-vdW-DF2": -5.6, "r²SCAN+rVV10 with spin–orbit coupling": -5.61}, "static_screening_length_in_r²SCAN+rVV10_Å": 28.5, "formation_energy_eV_per_formula_unit": {"HSE06": -1.3, "r²SCAN+rVV10": -0.51, "rev-vdW-DF2": -0.38}}, "formation_energy_when_neutral_eV": {"caution": "Some of these results are doubtful; see the notes after them.", "from solid In (I4/mmm) and solid Se (P3_121)": {"HSE06": 1.29, "r²SCAN+rVV10": 1.18, "rev-vdW-DF2": 1.1}, "on the two limits": "They are lower bounds, since a guest's own compounds with the host's elements may form first, which can raise them by several eV.", "Se-rich, with In from solid In (I4/mmm)": {"HSE06": 1.29, "r²SCAN+rVV10": 1.18, "rev-vdW-DF2": 1.1}, "Pd-rich, with In from solid In (I4/mmm)": {"HSE06": 0.64, "r²SCAN+rVV10": 0.93, "rev-vdW-DF2": 0.91}, "notes_on_the_results": {"caution": ["The defect bends or strains the whole cell, so its energies depend on the cell's size, and a substrate would change them."]}}, "charge_with_the_Fermi_level_at_mid_gap": {"HSE06": "0 or -1", "screened hybrid": "0 or -1", "r²SCAN+rVV10": "0 or -1", "rev-vdW-DF2": "0"}, "charges_stable_within_the_gap": {"HSE06": [1, 0, -1], "screened hybrid": [1, 0, -1]}, "charge_transition_levels": [{"transition": "(+1/0)", "from_the_vacuum_eV": {"HSE06": -5.81, "screened hybrid": -5.84, "r²SCAN+rVV10": -5.69, "rev-vdW-DF2": -5.71, "r²SCAN+rVV10 with spin–orbit coupling": -5.69}, "above_the_valence_band_eV": {"HSE06": 0.16, "screened hybrid": 0.46, "r²SCAN+rVV10": -0.08, "rev-vdW-DF2": -0.11, "r²SCAN+rVV10 with spin–orbit coupling": -0.08}, "below_the_conduction_band_eV": {"HSE06": 2.05, "screened hybrid": 2.35, "r²SCAN+rVV10": 1.69, "rev-vdW-DF2": 1.5, "r²SCAN+rVV10 with spin–orbit coupling": 1.69}}, {"transition": "(0/-1)", "from_the_vacuum_eV": {"HSE06": -4.78, "screened hybrid": -4.82, "r²SCAN+rVV10": -4.71, "rev-vdW-DF2": -4.78, "r²SCAN+rVV10 with spin–orbit coupling": -4.71}, "above_the_valence_band_eV": {"HSE06": 1.19, "screened hybrid": 1.48, "r²SCAN+rVV10": 0.9, "rev-vdW-DF2": 0.82, "r²SCAN+rVV10 with spin–orbit coupling": 0.9}, "below_the_conduction_band_eV": {"HSE06": 1.02, "screened hybrid": 1.32, "r²SCAN+rVV10": 0.71, "rev-vdW-DF2": 0.58, "r²SCAN+rVV10 with spin–orbit coupling": 0.71}}], "agreement_of_the_methods": "HSE06, r²SCAN+rVV10 and rev-vdW-DF2 agree on the sign of the formation energy from the elements, and span 0.19 eV, or 15% of the largest. HSE06, screened hybrid, r²SCAN+rVV10 and rev-vdW-DF2 agree on its charge at mid-gap, though a level lies close to there. From the vacuum, the 4 functionals' (+1/0) levels span 0.15 eV, or 7% of HSE06's gap. From the vacuum, the 4 functionals' (0/-1) levels span 0.11 eV, or 5% of HSE06's gap.", "states": [{"charge": 1, "method": "HSE06", "net_spin_μB": 0, "structure": "One Se lies 0.95 Å outwards and 0.68 Å sideways from a site of Se, with 1 In at 2.46 Å and 2 Pd at 2.50 Å. One In lies 1.24 Å inwards and 0.42 Å sideways from a site of Se, with 1 Se at 2.46 Å and 3 Pd at 2.60, 2.64 and 3.26 Å. Those two sites are 2.37 Å apart. The sheet bends by 0.5 Å across the cell.", "Bader_charges_e": ["Se -0.42", "In +0.82"], "one_electron_levels_in_the_gap_eV": {"HSE06": ["0.86: empty, 50% on Se, 43% on Pd, 8% on In", "2.03: empty, 57% on Se, 40% on Pd", "2.12: empty, 56% on Se, 39% on Pd, 5% on In"], "r²SCAN+rVV10 with spin–orbit coupling": ["0.42 (×2): empty", "1.45 (×2): empty", "1.52 (×2): empty"]}, "charge_correction_eV": 0.66, "nearest_atoms": ["Se -0.95 0.93 -2.12", "In 0.55 -0.56 -0.87", "Pd 0.06 2.78 -0.75", "Pd -2.67 -0.13 -0.65", "Pd 0.26 -3.13 -0.35", "Pd 3.08 -0.29 -0.33", "Se -2.17 3.63 -1.21", "Se 2.24 1.95 0.19", "Se -1.99 -2.46 -1.18", "Se 2.42 -3.79 0.56", "Se -3.21 2.06 0.25"]}, {"charge": 0, "method": "HSE06", "net_spin_μB": 1, "structure": "One In lies 0.99 Å inwards and 0.18 Å sideways from a site of Se, with 1 Se at 2.51 Å and 2 Pd at 2.58 Å. The sheet bends by 0.6 Å across the cell.", "largest_moments_μB": ["Pd 0.19", "Pd 0.16", "Se 0.14", "Se 0.13", "In 0.10"], "Bader_charges_e": ["In +0.84"], "one_electron_levels_in_the_gap_eV": {"HSE06": ["0.33: up, filled, 56% on Se, 36% on Pd, 8% on In", "1.02: down, empty, 48% on Se, 41% on Pd, 10% on In"], "r²SCAN+rVV10 with spin–orbit coupling": ["0.26: filled", "0.54: empty"]}, "nearest_atoms": ["In 0.00 0.00 -0.76", "Se -1.53 1.60 -1.94", "Pd 2.48 0.56 -0.44", "Pd -0.55 -2.50 -0.48", "Se 1.59 2.72 0.16", "Se -2.74 -1.70 -1.25", "Se 1.66 -3.02 0.40", "Pd -3.37 0.60 -0.62", "Se 3.05 -1.73 -1.03", "Pd -0.60 3.54 -0.70"]}, {"charge": -1, "method": "HSE06", "net_spin_μB": 0, "structure": "One In lies 1.00 Å inwards from a site of Se, with 2 Pd at 2.54 Å and 1 Se at 2.57 Å. The sheet bends by 0.8 Å across the cell.", "Bader_charges_e": ["In +0.85"], "one_electron_levels_in_the_gap_eV": {"HSE06": ["0.02: filled, 68% on Se, 31% on Pd", "0.13: filled, 68% on Se, 29% on Pd", "0.55: filled, 55% on Se, 36% on Pd, 10% on In"], "r²SCAN+rVV10 with spin–orbit coupling": ["0.01 (×2): filled", "0.10 (×2): filled", "0.42 (×2): filled"]}, "charge_correction_eV": 0.65, "nearest_atoms": ["In 0.00 0.00 -0.96", "Pd -0.77 -2.41 -0.84", "Pd 2.42 0.79 -0.84", "Se -1.64 1.72 -1.94", "Se 1.44 2.84 -0.09", "Se 1.46 -2.83 0.02", "Se 2.94 -1.52 -1.34", "Se -2.94 -1.52 -1.44", "Pd -3.53 0.76 -0.69"]}], "lowest_neutral_shapes_of_the_search": [{"method": "r²SCAN+rVV10, roughly, in the small cell", "above_the_lowest_eV": 0.0, "net_spin_μB": 1, "structure": "One In lies 0.97 Å inwards and 0.17 Å sideways from a site of Se, with 1 Se at 2.52 Å and 2 Pd at 2.56 Å. The sheet bends by 0.5 Å across the cell."}, {"method": "r²SCAN+rVV10, roughly, in the small cell", "above_the_lowest_eV": 0.69, "net_spin_μB": 1, "structure": "One In lies 0.78 Å outwards and 0.63 Å sideways from a site of Se, with 3 Pd at 2.65, 3.14 and 3.19 Å and 1 Se at 2.75 Å. Of the host's atoms, these have drawn together: Pd–Se from 3.58 to 2.98 Å. The sheet bends by 0.2 Å across the cell."}, {"method": "r²SCAN+rVV10, roughly, in the small cell", "above_the_lowest_eV": 1.27, "net_spin_μB": 3, "structure": "One In lies 0.35 Å outwards and 0.22 Å sideways from a site of Se, with 2 Pd at 2.66 and 2.75 Å and 1 Se at 2.72 Å. The sheet bends by 0.2 Å across the cell."}], "run_times": ["r²SCAN+rVV10 single point in our DFT code (48 atoms): 26 s on 4 vCPUs (AMD EPYC).", "r²SCAN+rVV10 rough relaxations of the search, up to eight in turn, in our DFT code, 16 runs (48 atoms): 90 to 2,446 s each on 4 vCPUs (AMD EPYC 9755).", "relaxations with a learned potential, and not DFT (48 atoms): 6 s on one shared H100.", "r²SCAN+rVV10 single point in our DFT code, 5 runs (72 atoms): 30 to 196 s each on 16 vCPUs (AMD EPYC, AMD EPYC 9755).", "r²SCAN+rVV10 relaxation in our DFT code, 7 runs (72 atoms): 180 to 344 s each on 16 vCPUs (AMD EPYC 9755).", "HSE06 single point in our DFT code (72 atoms): 16 s on one H200.", "HSE06 relaxation in our DFT code, 7 runs (72 atoms): 12 to 27 s each on one H100.", "HSE06 search for a lower electronic state in our DFT code, 3 runs (72 atoms): 34 to 48 s each on one H100.", "r²SCAN+rVV10 search for a lower electronic state in our DFT code, 3 runs (72 atoms): 321 to 358 s each on 16 vCPUs (AMD EPYC 9755).", "screened hybrid single point in our DFT code (72 atoms): 26 s on one H200.", "screened hybrid single point with a search for a lower electronic state in our DFT code, 3 runs (72 atoms): 38 to 68 s each on one H100.", "rev-vdW-DF2 single point in our DFT code (72 atoms): 23 s on 16 vCPUs (AMD EPYC).", "rev-vdW-DF2 relaxation with a search for a lower electronic state in our DFT code, 3 runs (72 atoms): 102 to 264 s each on 16 vCPUs (AMD EPYC 9755).", "r²SCAN+rVV10 spin–orbit single point in our DFT code (72 atoms): 11 s on one H200.", "r²SCAN+rVV10 spin–orbit single point with a search for a lower electronic state in our DFT code, 3 runs (72 atoms): 17 to 30 s each on one H100."]}